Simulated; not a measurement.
{"formula": "Na3CeY2Se6", "space_group": "C2/m", "property": "relaxed structure and formation energy", "method": {"name": "r²SCAN+rVV10", "program": "dft", "known_error": "On compounds with a large volume per atom in our tests, it missed measured formation enthalpies by 0.06 eV per atom and volumes by 1.7% on average. Its competing phases and elements may have used any of our builds. Put on one zero, their energies agreed within 0.13 meV per atom in nine of ten, but about one magnetic run in fifty ended in another state."}, "notes": ["A learned potential took the relaxation's first steps, and DFT finished it. No distortion of lower symmetry was looked for, except any that an order of spins or orbitals brings, so the crystal may be unstable against one.", "The hull is built from a list of measured and predicted phases of these elements, in the same method. Most of those were relaxed by a learned potential and then loosely by DFT, which in a few left the potential's cell as it was.", "In our tests the cohesive energies of 22 transition metals missed by 0.4 eV per atom on average, and a compound carries its elements' errors in proportion.", "A label such as Na1 counts that element's sites, in the structure's order.", "The formation energy is relative to bcc Na, fcc Ce, hcp Y (ferromagnetic in r²SCAN+rVV10, unlike the real metal; the moments lower that metal by about 40 meV per Y atom) and trigonal Se.", "Our list of phases has no other structure of this formula, so none was compared.", "r²SCAN leaves the 4f electron of trivalent Ce at the Fermi level, which can make an insulator a metal. A partly filled 4f shell has several states in r²SCAN, and a calculation can end in one that is up to 0.1 eV per atom above the lowest.", "r²SCAN+rVV10 can choose the wrong magnetic order, or give one to a crystal that really has none.", "The moment on Ce is the spin alone, without the orbital moment, which opposes the spin and is usually larger."], "caution": "Some of these results are doubtful; see the notes after them.", "structure": {"cell": {"a": 7.232, "b": 12.529, "c": 7.274, "beta": 109.39}, "sites": [["Na", "2a", 0, 0, 0], ["Na", "4g", 0, 0.3347, 0], ["Ce", "2d", 0, 0.5, 0.5], ["Y", "4h", 0, 0.1669, 0.5], ["Se", "4i", 0.2361, 0, 0.7358], ["Se", "8j", 0.2498, 0.3288, 0.7353]], "relaxed_in": "r²SCAN+rVV10", "before_relaxation": {"source": "a calculated one from the Alexandria database", "space_group": "C2/m", "cell": {"a": 7.278, "b": 12.607, "c": 7.4, "beta": 109.15}, "sites": [["Na", "2a", 0, 0, 0], ["Na", "4g", 0, 0.3338, 0], ["Ce", "2d", 0, 0.5, 0.5], ["Y", "4h", 0, 0.1668, 0.5], ["Se", "4i", 0.2364, 0, 0.7324], ["Se", "8j", 0.2478, 0.3295, 0.7317]]}}, "values": {"formation_energy_eV_per_atom": -1.976, "energy_above_hull_meV_per_atom": 4, "cohesive_energy_eV_per_atom": 4.7, "band_gap_eV": 0.84, "gap_is_direct": true, "least_direct_gap_eV": 0.84, "density_g_per_cm3": 4.6, "volume_Å3_per_atom": 25.91, "magnetic_order": "ferromagnetic", "kind_of_order_is_decided_in_this_method": false, "net_moment_μB_per_formula_unit": 1.0, "dimensions_of_bonding": 3, "is_polar": false, "nearest_neighbours_Å": {"Y–Se": 2.87, "Ce–Se": 2.96, "Na–Se": 2.96}, "neighbours": {"Na1": "6 Se (2 at 2.96 and 4 at 3.04 Å) [NaSe₆ octahedron, angles 87 to 93°]", "Na2": "6 Se (2 at 2.98, 2 at 3.03 and 2 at 3.05 Å) [NaSe₆ octahedron, angles 86 to 94°]", "Ce": "6 Se at 2.96 Å [CeSe₆ octahedron, angles 87 to 93°]", "Y": "6 Se (4 at 2.87 and 2 at 2.88 Å) [YSe₆ octahedron]", "Se1": "2 Y at 2.88 Å, 1 Ce at 2.96 Å and 3 Na (1 at 2.96 and 2 at 3.03 Å)", "Se2": "2 Y at 2.87 Å, 1 Ce at 2.96 Å and 3 Na (1 at 2.98, 1 at 3.04 and 1 at 3.05 Å)"}, "lowest_mixture_of_other_formulas": [{"formula": "NaYSe2", "space_group": "R-3m", "share_of_atoms": 0.667, "formation_energy_eV_per_atom": -1.995, "structure_is_from": "the Materials Project"}, {"formula": "NaCeSe2", "space_group": "R-3m", "share_of_atoms": 0.333, "formation_energy_eV_per_atom": -1.948, "structure_is_from": "the Materials Project"}], "energy_above_that_mixture_meV_per_atom": 4}, "notes_on_the_results": {"notes": ["Through its 6 Se, each Na shares edges with 6 Na, 2 Ce and 4 Y, and corners with 2 Ce and 4 Y. Through its 6 Se, Ce shares edges with 6 Na and 6 Y, and corners with 6 Na. Through its 6 Se, Y shares edges with 6 Na, 3 Ce and 3 Y, and corners with 6 Na.", "The magnetic order is undecided, since the lowest states are too close to rank with confidence. The spins lie 7.2 Å or more apart and hardly couple, so they would be paramagnetic at all but the lowest temperatures.", "The band gap is direct, at the zone-boundary point k = (0, 1, 0). Both edges of the gap belong to the majority spin. The valence bands are as high at Γ, to within 0.01 eV. Here k is in the reciprocal axes of the conventional cell.", "Beside the open 4f shell of trivalent Ce, the gap in r²SCAN+rVV10 usually opens at the 4f levels, and one of this size was typically a third of HSE06's in our tests."]}, "run_times": {"relaxation_and_ground_state": ["The learned potential PET-MAD, first guess at the structure, which DFT may not use (12 atoms): 11 s on 4 vCPUs (Intel Xeon).", "r²SCAN+rVV10 single point (12 atoms, 32 k-points, spin-polarised): 2.5 min on 4 vCPUs (Intel Xeon).", "r²SCAN+rVV10 single point, 8 runs (spin-polarised): from 15 s (24 atoms, 32 k-points, light settings) to 1.8 min (12 atoms, 192 k-points) on 16 vCPUs, summing to 7.0 min.", "r²SCAN+rVV10 relaxation (12 atoms, 63 k-points, spin-polarised, 6 steps): 2.6 min on 16 vCPUs (Intel Xeon).", "r²SCAN+rVV10 single point (12 atoms, 4×4×4 k-mesh, light settings): 19 s on 4 vCPUs (Intel Xeon).", "r²SCAN+rVV10 single point, 2 runs (24 atoms, 32 k-points, spin-polarised, light settings): 30 to 52 s each on 16 vCPUs (Intel Xeon).", "r²SCAN+rVV10 single point with band energies, 2 runs (12 atoms, 120 k-points, spin-polarised): 29 s (bands at 39 k-points) and 35 s (bands at 146 k-points) on 16 vCPUs (AMD EPYC).", "Together these used 3.4 vCPU-hours."]}}